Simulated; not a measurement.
{"formula": "Pd2Bi", "space_group": "Cmcm", "property": "Bader charges", "method": {"name": "r²SCAN, with Bader's analysis of the density", "program": "our DFT code", "known_error": "In our tests on over 100 crystals, our DFT code's and VASP's mean charges of an element differed by 0.01 e in the median, and by about 0.3 e at most, in perchlorates, where our DFT code's match a calculation with all the electrons."}, "notes": ["A Bader charge is not an oxidation state: in a salt it's usually smaller, and in an alloy it also counts how the atoms share the space.", "Our own script averages the atoms' charges, and gives any maximum of the density on a bond between two like atoms of a non-metal or metalloid to those atoms.", "Electrons between the atoms, as in an electride, count as an atom's unless the density has a maximum there.", "The values leave out spin–orbit coupling."], "caution": "The crystal's structure or ground state is in some doubt; see the notes after the results.", "values": {"mean_charges_e": {"Pd": -0.27, "Bi": 0.53}, "mean_basin_volumes_Å3": {"Pd": 17.6, "Bi": 20.7}}, "structure": {"cell": {"a": 4.11, "b": 13.169, "c": 4.131}, "sites": [["Pd", "4c", 0, 0.0804, 0.25], ["Pd", "4c", 0, 0.7483, 0.25], ["Bi", "4c", 0, 0.3945, 0.25]], "relaxed_in": "r²SCAN", "starting_structure": "a calculated one from the Alexandria database"}, "ground_state": {"method": "r²SCAN", "program": "our DFT code", "energy_above_hull_meV_per_atom": 38, "magnetic_order": "none"}, "notes_on_the_results": {"notes": ["The remaining notes are on the crystal's structure and ground state.", "Another structure of this formula, one from Alexandria in space group I4/mmm, lies 7 meV per atom below the crystal."]}, "run_times": {"this_property": ["Our DFT code, r²SCAN single point with Bader charges (6 atoms, 768 k-points): 23 s on 4 vCPUs (AMD EPYC)."]}}